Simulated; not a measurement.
{"series": "Exchange of hydroxide, oxide or water for Cl⁻, and a proton, to give Cr(VI) with 1 × chloride, at a net charge of q", "what_changes": "the net charge q, by protons", "about": "These values are gathered from the members' own records, and the series may have further members that aren't given here. A pair of members is compared in the methods that have both. The methods disagree on it if two put it in opposite orders, each by more than any stated margin, and it's otherwise too close to tell if one is within that margin. Signs are counted likewise. A percentage is null where the mean size is within the margin. Agreement between methods doesn't show that they're right.", "quantities": [{"quantity": "log₁₀ K of exchange, with no outer waters", "methods_and_checks": ["Single points in def2-TZVPD and SMD water, with any CCSD(T) in a local approximation (DLPNO) and near its basis limit, on B3LYP-D4's structures and vibrations of the lowest forms that a learned potential proposed, at 25 °C. Each species' form was chosen by ωB97M-V, allowing for outer waters, and so needn't be its lowest without them, or in another method. We found too few measured constants of this sort to check it. As a rough guide, this is the check of our binding constants. Against 553 binding constants that were measured, or follow from measured constants, ωB97M-V's values with no outer waters were 9.3 powers of ten off on average (185% of their mean size), with a mean error of +9.3.", "The local approximation can err more for a metal's oxo ions than for other species. On seven such reactions it was within 0.04 eV of canonical CCSD(T) for four, and off by 1.0, 2.2 and 2.3 powers of ten for the rest, the last being for HMnO₄'s pKa with no outer waters, which it puts at −2.0 against the canonical −4.3 (about 50% off)."], "members": [{"member": "q = 0", "note": "[CrO₂(OH)₂] + Cl⁻ + H⁺ ⇌ [CrO₂Cl(OH)] + H₂O. Its record lists a doubt.", "ωB97M-V": 1.7, "PBE0-D3(BJ)": 4.8, "r²SCAN-D4": 3.3, "LC-ωPBE-D3(BJ)": 4.8}, {"member": "q = −1", "note": "[CrO₃(OH)]⁻ + Cl⁻ + H⁺ ⇌ [CrO₃Cl]⁻ + H₂O. Its record lists a doubt.", "PBE0-D3(BJ)": 9.7, "r²SCAN-D4": 7.9, "LC-ωPBE-D3(BJ)": 10.1}]}, {"quantity": "the product's shortest bond from the centre to that ligand, in Å", "methods_and_checks": ["B3LYP-D4 in C-PCM water, with no outer waters. Each species' form was chosen by ωB97M-V, allowing for outer waters, and so needn't be its lowest without them, or in another method."], "members": [{"member": "q = 0", "note": "In [CrO₂Cl(OH)].", "B3LYP-D4": 2.151}, {"member": "q = −1", "note": "In [CrO₃Cl]⁻.", "B3LYP-D4": 2.203}]}]}